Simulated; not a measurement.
{"formula": "Fe3V(PO4)4", "space_group": "Pm", "property": "spontaneous polarisation and its reversal", "method": {"name": "r²SCAN+U (U = 2.5 eV on Fe and 1 eV on V), with a search for a non-polar structure from which the Berry phase could be followed, at 0 K", "program": "The DFT code, with our own scripts for that search", "known_error": "The error of these figures isn't known, since our tests against measurement counted no such run."}, "notes": ["References were sought only in the cell of the crystal's magnetic order. An antipolar order that needs a larger cell wasn't tried, and could lie far lower, even below the crystal.", "The search can miss a real ferroelectric, as in our tests it did NaNO₂, which reverses by turning its groups.", "The remaining notes are on the crystal's structure and ground state.", "In our tests on oxides, the gap in r²SCAN with a U missed measured ones by 0.5 eV on average, and was about as often too wide as too narrow.", "r²SCAN+U can choose the wrong magnetic order, or give one to a crystal that really has none."], "caution": "Some of these results are doubtful; see the notes after them.", "structure": {"cell": {"a": 4.824, "b": 5.812, "c": 9.878, "beta": 89.78}, "sites": [["Fe", "1a", 0, 0, 0], ["Fe", "1a", 0.4215, 0, 0.4985], ["Fe", "1b", 0.5009, 0.5, 0.9522], ["V", "1b", 0.9306, 0.5, 0.4565], ["P", "1a", 0.5537, 0, 0.8206], ["P", "1a", 0.8661, 0, 0.3216], ["P", "1b", 0.0521, 0.5, 0.1301], ["P", "1b", 0.3642, 0.5, 0.6319], ["O", "1a", 0.1759, 0, 0.3459], ["O", "1a", 0.244, 0, 0.8454], ["O", "1a", 0.616, 0, 0.6702], ["O", "1a", 0.8054, 0, 0.1709], ["O", "1b", 0.1103, 0.5, 0.2803], ["O", "1b", 0.3018, 0.5, 0.7817], ["O", "1b", 0.6719, 0.5, 0.6049], ["O", "1b", 0.7429, 0.5, 0.1055], ["O", "2c", 0.2004, 0.2956, 0.0556], ["O", "2c", 0.2158, 0.2957, 0.557], ["O", "2c", 0.7005, 0.2047, 0.895], ["O", "2c", 0.719, 0.2052, 0.3953]], "relaxed_in": "r²SCAN+U (U = 2.5 eV on Fe and 1 eV on V)", "starting_structure": "a calculated one from the Materials Project"}, "values": {"spontaneous_polarisation_μC_per_cm2": null, "switching_barrier_upper_bound_meV_per_atom": null, "polar_well_depth_upper_bound_meV_per_atom": null, "ideal_switching_field_upper_bound_MV_per_cm": null}, "ground_state": {"method": "r²SCAN+U", "program": "dft", "energy_above_hull_meV_per_atom": 12, "magnetic_order": "antiferromagnetic"}, "notes_on_the_results": {"notes": ["Those differ slightly, which adds to the error of any difference between the runs, and can by itself fail a check.", "This run failed a check, so its figures are only in these notes, as calculated, and aren't given as values. The non-polar structure that was found is so distant that, without a firm path to it, it says little of the polar well.", "No polarisation or barrier is given. The reference is a non-polar structure halfway to the reversed crystal, but the moments change on the way to it. Each atom is taken straight to a nearby place of its kind in the reversed copy, so routes on which a group turns far, and most on which layers slide, aren't tried.", "Relaxed with its symmetry held, the reference has space group P-1, and came out 148 meV per atom above the crystal.", "With its own axes and origin, it has a = 5.073 Å, b = 6.331 Å, c = 9.111 Å, alpha = 85.63°, beta = 77.05° and gamma = 76.75°, with Fe at 1a (0, 0, 0), Fe at 2i (0.2608, 0.2072, 0.4737), V at 1e (0.5, 0.5, 0), P at 2i (0.0285, 0.2812, 0.1777), P at 2i (0.3237, 0.7029, 0.3301), O at 2i (0.0092, 0.7476, 0.6531), O at 2i (0.0094, 0.7961, 0.3437), O at 2i (0.1297, 0.4838, 0.1167), O at 2i (0.2381, 0.7406, 0.8789), O at 2i (0.2414, 0.0839, 0.0986), O at 2i (0.3599, 0.476, 0.4046), O at 2i (0.4259, 0.8706, 0.4149) and O at 2i (0.4919, 0.6881, 0.1691).", "The search found only far references, which take a large shear, or a shift of over 1.2 Å for some atom or 0.56 Å as a root mean square. A real crystal may well not switch by so long a route.", "With a U this crystal's electrons have several states, which weren't searched again in the reference. That could therefore lie lower, so its energy, the well's depth and the field aren't given as values. Where a reference slides back into the crystal, it is relaxed again from a symmetric filling of the orbitals, which can leave it tens of meV per atom too high."]}, "run_times": {"this_property": ["r²SCAN+U relaxation, 2 runs (48 atoms, spin-polarised): 92 s (16 k-points, 15 steps) and 3.2 min (40 k-points, 9 steps) on 16 vCPUs (Intel Xeon).", "r²SCAN+U single point (48 atoms, 72 k-points, spin-polarised): 78 s on 16 vCPUs (Intel Xeon).", "r²SCAN+U single point with band energies, 2 runs (48 atoms, 72 k-points, spin-polarised): 1.9 min (bands at 134 k-points) and 2.4 min (bands at 29 k-points) on 16 vCPUs (Intel Xeon).", "r²SCAN+U single point with Berry-phase polarisation, 11 runs (48 atoms, 50 k-points, spin-polarised): 42 s to 3.5 min each on 16 vCPUs (Intel Xeon), summing to 16 min.", "r²SCAN+U single point with Berry-phase polarisation (48 atoms, 50 k-points, spin-polarised): 7.5 min on 16 vCPUs (Intel Xeon).", "Together these used 9.2 vCPU-hours."]}}